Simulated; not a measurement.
{"property": "hyperfine couplings of a paramagnetic defect, as ESR and ENDOR would see them", "host": "quartz-type GeO₂", "formula": "GeO2", "defect": "an interstitial H next to an interstitial H", "symbol": "H_i–H_i", "charge": 1, "spin_S": "1/2", "method": "Every coupling is calculated by DFT, and not measured, in the plane-wave PAW program VASP 6.6.1 (a patched build), with the tensors as in Szász, Hornos, Marsman and Gali (Phys. Rev. B 88, 075202). Each is under its method's name: the screened hybrid HSE06; DD-PBE0, an unscreened hybrid with a share of 1/ε∞ = 0.339 of exact exchange (with ε∞ from r²SCAN in our DFT code); the meta-GGA r²SCAN; or the GGA PBEsol. With less exact exchange a trapped carrier tends to spread further. The cell has 126 sites, on r²SCAN's lattice from our DFT code, with the Γ point alone, a cutoff of 400 eV and the PAW files Ge_d_GW, H and O. The starting structure and the spin came from an earlier search over sites, shapes and spins, in r²SCAN and HSE06 in our DFT code. HSE06 relaxed it at that spin, aiming at forces under 0.05 eV/Å. Each method was then made self-consistent at that one structure and spin, from HSE06's orbitals. The contact term includes VASP's perturbative term for the core's polarisation at O, which VASP finds with a GGA's potential in every method. It leaves out the frozen core's polarisation at Ge. The calculation is scalar-relativistic, with no spin–orbit coupling, and so has no g shift and no orbital term. It has no vibrations either. Nuclear spins, moments and abundances are from EasySpin's table, after Stone (IAEA INDC(NDS)-0658 and 0650).", "lab_check": "For nuclei other than transition-metal guests' own, the method passed its check against 73 measured couplings of 45 centres: HSE06's median error in a coupling's size was 7%, with 65 within 30%. DD-PBE0's was 7%, r²SCAN's 10% and PBEsol's 19%. HSE06's median error in 16 measured quadrupole couplings' sizes was 8%, and 58 of 71 centres had the point group of their source's model. Signs weren't checked, and many of the measured values were read from abstracts or from others' tables. Another 8 measured centres have no finished calculation.", "known_error": "In tests in HSE06 on a few centres, the largest coupling of the atom with the most spin changed by up to 7% in a cell twice as large (5 centres, in SiC, AlN, Si₃N₄ and HfO₂), by up to 3% with a higher cutoff and finer grids (9 centres), and by under 1% when relaxed further (10). In the first two of those tests, weaker couplings changed by up to 11% and 6%. All of those were at the Γ point. For five more centres in smaller cells of InGaZnO₄, In₂O₃ and ZnO, three of them at a mean-value point, the higher cutoff and finer grids changed none by over 4%. In narrower gaps the spin reaches further, and the errors are larger: for Se⁺ in Si, in PBEsol, 512 sites on a mesh changed the nearest Si's coupling by about 20%, and a weaker one by over a factor of two. Each PAW file was tested on a few small radicals or free ions, against all-electron X2C in PySCF in the same functional, with the coupling's operator by our own code. Each isotope below has VASP's error in a for the worst test with s-like spin, and for the worst with pure p or d spin, whose a comes from polarisation alone, where there was such a test. Those errors are percentages of the all-electron HSE06 value, and a positive one lies on the side away from zero. With p or d spin, much of r²SCAN's and PBEsol's difference from HSE06 in a is this error in the core's treatment, so b and the atoms' spins compare the functionals more fairly. The field gradients weren't tested in that way. Quadrupole couplings of B, Zn, Ga, Ge and In may be somewhat off. Searching 61 defects again, with three times the random moves, found a lower state at 7 of their 183 stable charges (4%).", "definitions": "Couplings are for H = S·A·I, with the state's whole spin S, and include the sign of the isotope's magnetic moment. The isotropic part a is the contact term. The axial part b is half of the dipolar principal value of largest size, so an axial tensor has a + 2b along its axis and a − b across it. At g = 2, 28.0 MHz splits a line by 1 mT. Vzz is the electric field gradient's principal value of largest size, and η is |Vxx − Vyy|/|Vzz|. In the methods other than HSE06, b and Vzz are from the principal values whose axes lie nearest to HSE06's. An atom's spin is the net spin, in electrons, of all the space that is nearer to it than to any other atom, so a vacancy's is shared among its neighbours. The parts by angular momentum are those within its PAW sphere, which misses much of a diffuse orbital and can take in some of a neighbour's. Places are in Å from the defect's middle. They and the axes are in the Cartesian frame of the primitive cell below. A small v is a vacancy.", "notes": ["In the search this charge was never the lowest, at any Fermi level in the gap, so it would be seen only out of equilibrium, as after light or irradiation."], "structure_in_HSE06": {"in_words": "One H lies between the sites, with 1 O at 0.98 Å. One H lies between the sites, with 1 O at 0.98 Å. Those two atoms are 2.54 Å apart.", "atoms_as_element_x_y_z_spin": ["H 0.40 0.42 1.13 0.00", "H -0.40 -0.42 -1.13 0.02", "O 0.40 1.38 0.92 0.03", "O -1.26 -0.11 -0.78 0.12", "O 1.26 -1.34 -1.21 0.00", "O 0.52 -1.65 1.43 0.00", "Ge 1.47 2.24 2.15 0.00", "Ge -2.62 -0.35 -1.95 0.00", "Ge -1.40 1.84 0.20 0.47"]}, "spin_on_all_atoms_by_element": {"HSE06": {"Ge": 0.5, "H": 0.02, "O": 0.48}, "DD-PBE0": {"Ge": 0.51, "H": 0.02, "O": 0.47}, "r²SCAN": {"Ge": 0.49, "H": 0.02, "O": 0.49}, "PBEsol": {"Ge": 0.46, "H": 0.02, "O": 0.52}}, "isotopes": {"¹H": {"I": "1/2", "γ/2π_MHz/T": 42.577, "natural_abundance_percent": 99.9885, "tests_on_radicals": {"with s-like spin": {"all_electron_a_in_HSE06_MHz": 1440, "VASP's_error_percent": {"HSE06": 0, "r²SCAN": 1, "PBEsol": 0}}}}, "⁷³Ge": {"I": "9/2", "γ/2π_MHz/T": -1.49, "Q_barn": -0.19, "natural_abundance_percent": 7.73, "tests_on_radicals": {"with s-like spin": {"all_electron_a_in_HSE06_MHz": -209, "VASP's_error_percent": {"HSE06": -3, "r²SCAN": -4, "PBEsol": 0}}, "with pure p spin": {"all_electron_a_in_HSE06_MHz": -60.2, "VASP's_error_percent": {"HSE06": -12, "r²SCAN": -18, "PBEsol": 1}}, "VASP's_error_in_b_in_HSE06_percent": -1}}, "¹⁷O": {"I": "5/2", "γ/2π_MHz/T": -5.774, "Q_barn": -0.0256, "natural_abundance_percent": 0.038, "tests_on_radicals": {"with s-like spin": {"all_electron_a_in_HSE06_MHz": -275, "VASP's_error_percent": {"HSE06": 3, "r²SCAN": 15, "PBEsol": 6}}, "with pure p spin": {"all_electron_a_in_HSE06_MHz": -58.8, "VASP's_error_percent": {"HSE06": 5, "r²SCAN": 69, "PBEsol": 19}}, "VASP's_error_in_b_in_HSE06_percent": 2}}}, "about_the_shells": "No symmetry was imposed on the runs. The approximate point group has those of the crystal's operations that keep the nearby atoms within 0.07 Å (0.2 Å in a flexible network, if its bonds match), and the main spins and their couplings within 15%, in HSE06 or on a mesh if one was run. Spins and tensors are averaged over it, since the supercell and its k-point often have less symmetry than the defect. Where they split like nuclei by more than that, the group found is too low. A shell is the nuclei of one element that lie about as far from the defect's middle and whose principal values match within about 5% of the largest, by symmetry or by chance. Its values are their mean, and its place, neighbours and axis are those of one of them. Only the defect's own atoms, those with the most spin and the most strongly coupled are given, and none that lies nearly as close to the defect's image in the next cell. The values are for one frozen structure, whose spin can be gathered on fewer atoms than ESR finds. A real centre that hops or tunnels between like distortions shows their average, and one on another of the host's sites may differ.", "approximate_point_group": "C1", "shells": [{"nucleus": "¹H", "count": 1, "role": "the defect's own", "place_Å": "-0.40 -0.42 -1.13", "from_the_nearest_atom_with_the_most_spin_Å": 2.81, "neighbours": "1 O at 0.98 Å", "spin_on_each_atom": {"HSE06": 0.019, "DD-PBE0": 0.018, "r²SCAN": 0.019, "PBEsol": 0.02}, "spin_in_its_sphere_in_HSE06": {"s": 0.006, "p": 0.001}, "isotropic_a_MHz": {"HSE06": 25.6, "DD-PBE0": 25.2, "r²SCAN": 27.1, "PBEsol": 24.3}, "axial_b_MHz": {"HSE06": 6.12, "DD-PBE0": 6.23, "r²SCAN": 6.17, "PBEsol": 5.79}, "principal_values_in_HSE06_MHz": [37.8, 23.1, 15.8], "axis_of_b_in_HSE06": "0.84 -0.38 -0.38"}, {"nucleus": "¹H", "count": 1, "role": "the defect's own", "place_Å": "0.40 0.42 1.13", "from_the_nearest_atom_with_the_most_spin_Å": 2.47, "neighbours": "1 O at 0.98 Å", "spin_on_each_atom": {"HSE06": 0.004, "DD-PBE0": 0.003, "r²SCAN": 0.003, "PBEsol": 0.004}, "spin_in_its_sphere_in_HSE06": {"s": -0.001}, "isotropic_a_MHz": {"HSE06": -2.21, "DD-PBE0": -2.3, "r²SCAN": -2.07, "PBEsol": -1.93}, "axial_b_MHz": {"HSE06": 3.2, "DD-PBE0": 3.25, "r²SCAN": 3.07, "PBEsol": 2.92}, "principal_values_in_HSE06_MHz": [-6.83, 4.18, -3.99], "axis_of_b_in_HSE06": "0.76 -0.55 0.35"}, {"nucleus": "⁷³Ge", "count": 1, "role": "the one with the most spin in HSE06", "place_Å": "-1.40 1.84 0.20", "neighbours": "4 O at 1.74 to 2.19 Å", "spin_on_each_atom": {"HSE06": 0.471, "DD-PBE0": 0.483, "r²SCAN": 0.455, "PBEsol": 0.407}, "spin_in_its_sphere_in_HSE06": {"s": 0.248, "p": 0.12, "d": 0.01}, "isotropic_a_MHz": {"HSE06": -904, "DD-PBE0": -929, "r²SCAN": -868, "PBEsol": -800}, "axial_b_MHz": {"HSE06": -14.4, "DD-PBE0": -15.3, "r²SCAN": -13.9, "PBEsol": -11.3}, "principal_values_in_HSE06_MHz": [-933, -891, -888], "axis_of_b_in_HSE06": "0.59 0.80 0.13", "quadrupole_coupling_eQVzz/h_MHz": {"HSE06": -63.5, "DD-PBE0": -65.5, "r²SCAN": -60.1, "PBEsol": -57.2}, "η_in_HSE06": 0.61}, {"nucleus": "¹⁷O", "count": 1, "place_Å": "-1.26 -0.11 -0.78", "from_the_nearest_atom_with_the_most_spin_Å": 2.19, "neighbours": "1 H at 0.98 Å and 2 Ge at 1.80 to 2.19 Å", "spin_on_each_atom": {"HSE06": 0.123, "DD-PBE0": 0.123, "r²SCAN": 0.122, "PBEsol": 0.121}, "spin_in_its_sphere_in_HSE06": {"s": 0.024, "p": 0.082}, "isotropic_a_MHz": {"HSE06": -219, "DD-PBE0": -224, "r²SCAN": -223, "PBEsol": -202}, "core's_part_of_a_in_HSE06_MHz": 10.2, "axial_b_MHz": {"HSE06": -16.8, "DD-PBE0": -16.9, "r²SCAN": -16.9, "PBEsol": -16.2}, "principal_values_in_HSE06_MHz": [-253, -203, -202], "axis_of_b_in_HSE06": "-0.09 0.90 0.43", "quadrupole_coupling_eQVzz/h_MHz": {"HSE06": 7.32, "DD-PBE0": 7.32, "r²SCAN": 7.24, "PBEsol": 7.12}, "η_in_HSE06": 0.72}, {"nucleus": "¹⁷O", "count": 1, "place_Å": "-1.07 2.86 -1.17", "from_the_nearest_atom_with_the_most_spin_Å": 1.74, "neighbours": "2 Ge at 1.73 to 1.74 Å", "spin_on_each_atom": {"HSE06": 0.051, "DD-PBE0": 0.051, "r²SCAN": 0.049, "PBEsol": 0.052}, "spin_in_its_sphere_in_HSE06": {"s": 0.012, "p": 0.031}, "isotropic_a_MHz": {"HSE06": -114, "DD-PBE0": -113, "r²SCAN": -112, "PBEsol": -115}, "core's_part_of_a_in_HSE06_MHz": 3.05, "axial_b_MHz": {"HSE06": -7.55, "DD-PBE0": -7.64, "r²SCAN": -7.34, "PBEsol": -6.93}, "principal_values_in_HSE06_MHz": [-129, -106, -106], "axis_of_b_in_HSE06": "-0.30 -0.65 0.70", "quadrupole_coupling_eQVzz/h_MHz": {"HSE06": -8.38, "DD-PBE0": -8.4, "r²SCAN": -8.16, "PBEsol": -8.21}, "η_in_HSE06": 0.33}, {"nucleus": "¹⁷O", "count": 1, "place_Å": "-1.94 2.75 1.65", "from_the_nearest_atom_with_the_most_spin_Å": 1.79, "neighbours": "2 Ge at 1.75 to 1.79 Å", "spin_on_each_atom": {"HSE06": 0.187, "DD-PBE0": 0.187, "r²SCAN": 0.187, "PBEsol": 0.182}, "spin_in_its_sphere_in_HSE06": {"s": 0.008, "p": 0.16}, "isotropic_a_MHz": {"HSE06": -61.2, "DD-PBE0": -64.5, "r²SCAN": -68.1, "PBEsol": -53.2}, "core's_part_of_a_in_HSE06_MHz": 27.6, "axial_b_MHz": {"HSE06": -33.2, "DD-PBE0": -33.5, "r²SCAN": -33.0, "PBEsol": -30.6}, "principal_values_in_HSE06_MHz": [-128, -28.9, -27.2], "axis_of_b_in_HSE06": "0.05 0.73 0.68", "quadrupole_coupling_eQVzz/h_MHz": {"HSE06": 6.41, "DD-PBE0": 6.4, "r²SCAN": 6.24, "PBEsol": 6.35}, "η_in_HSE06": 0.84}, {"nucleus": "¹⁷O", "count": 1, "place_Å": "0.40 1.38 0.92", "from_the_nearest_atom_with_the_most_spin_Å": 1.99, "neighbours": "1 H at 0.98 Å and 2 Ge at 1.85 to 1.99 Å", "spin_on_each_atom": {"HSE06": 0.026, "DD-PBE0": 0.026, "r²SCAN": 0.025, "PBEsol": 0.028}, "spin_in_its_sphere_in_HSE06": {"s": 0.005, "p": 0.018}, "isotropic_a_MHz": {"HSE06": -44.9, "DD-PBE0": -43.7, "r²SCAN": -43.2, "PBEsol": -49.7}, "core's_part_of_a_in_HSE06_MHz": 2.32, "axial_b_MHz": {"HSE06": -4.18, "DD-PBE0": -4.21, "r²SCAN": -3.93, "PBEsol": -4.07}, "principal_values_in_HSE06_MHz": [-53.2, -40.8, -40.6], "axis_of_b_in_HSE06": "0.98 -0.14 0.16", "quadrupole_coupling_eQVzz/h_MHz": {"HSE06": 8.55, "DD-PBE0": 8.58, "r²SCAN": 8.41, "PBEsol": 8.22}, "η_in_HSE06": 0.34}, {"nucleus": "⁷³Ge", "count": 1, "place_Å": "-0.11 4.20 -1.70", "from_the_nearest_atom_with_the_most_spin_Å": 3.3, "neighbours": "4 O at 1.73 to 1.74 Å", "spin_on_each_atom": {"HSE06": 0.015, "DD-PBE0": 0.014, "r²SCAN": 0.015, "PBEsol": 0.017}, "spin_in_its_sphere_in_HSE06": {"s": 0.009, "p": 0.009, "d": 0.001}, "isotropic_a_MHz": {"HSE06": -30.5, "DD-PBE0": -28.0, "r²SCAN": -34.8, "PBEsol": -38.9}, "axial_b_MHz": {"HSE06": -1.2, "DD-PBE0": -1.21, "r²SCAN": -1.15, "PBEsol": -1.11}, "principal_values_in_HSE06_MHz": [-32.9, -29.3, -29.2], "axis_of_b_in_HSE06": "0.60 0.77 -0.22", "quadrupole_coupling_eQVzz/h_MHz": {"HSE06": 9.9, "DD-PBE0": 10.3, "r²SCAN": 9.15, "PBEsol": 8.83}, "η_in_HSE06": 0.58}], "agreement_between_methods": {"about": "Each is against HSE06. The overlap is 1 − Σ|s − s′|/Σ(|s| + |s′|) over all atoms, and is 1 where their spins are the same. The counts and the mean are over the shells above that have a principal value of 5 MHz or more in HSE06, and the mean is of the changes' sizes, in the principal value whose axis lies nearest to that of HSE06's largest.", "DD-PBE0": {"overlap_of_the_atoms'_spins": 0.99, "shells_with_the_same_sign_of_a": "8 of 8", "same_strongest_shell": true, "mean_change_in_the_largest_principal_value_percent": 3}, "r²SCAN": {"overlap_of_the_atoms'_spins": 0.98, "shells_with_the_same_sign_of_a": "8 of 8", "same_strongest_shell": true, "mean_change_in_the_largest_principal_value_percent": 5}, "PBEsol": {"overlap_of_the_atoms'_spins": 0.93, "shells_with_the_same_sign_of_a": "8 of 8", "same_strongest_shell": true, "mean_change_in_the_largest_principal_value_percent": 10}}, "host_crystal": {"space_group": "P3_121", "primitive_cell_Å": ["4.9873 0.0000 0.0000", "-2.4936 4.3191 0.0000", "0.0000 0.0000 5.6746"], "supercell_matrix": [[0, 1, -2], [2, -1, 0], [-3, -2, 0]], "nearest_image_Å": 12.4}, "run_times": ["a rough start in PBEsol or PBEsol+U, an HSE06 relaxation, and the couplings in HSE06 and then in the three other methods, in VASP (128 atoms): 6,421 s on 16 vCPUs (Intel Xeon)."]}